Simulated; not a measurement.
{"formula": "RbK2InBr4", "space_group": "P2/m", "property": "orbital make-up of the electronic states", "method": {"name": "r²SCAN+rVV10, with Löwdin's projections of the states", "program": "our DFT code", "known_error": "In our tests on 61 crystals, our DFT code and VASP agreed within 0.05 eV on a centre and 1 point on a share nine times in ten, but another choice of orbitals often changes a share by 10 to 60% of itself, and typically moves a centre by 0.1 eV, or by 0.3 for an early metal's d and 0.7 for a metal's p."}, "notes": ["Our DFT code projects the states on free atoms' orbitals, made orthogonal by Löwdin's method, and our own script averages over energy, so counts and shares are approximate.", "A shell's centre is the mean energy of the middle 80% of its filled states, over all its element's atoms, and its marks are the means around their 10% and 90% points. Its count includes its share of the bonds, so a formally empty shell has one too.", "Energies are from the valence-band top, and states are counted down to −17 eV. A shell may have gaps between its marks, so its centre is a mean and needn't be a level. Weight in a distant band can pull a mark far out, and the centre too.", "The shares of the highest filled and the lowest empty state are means over any states that are degenerate with them. Those within 0.3 eV can differ, since a flatter band nearby can outweigh that state.", "The rest of the states lies in shells that aren't named, such as most elements' outer s, or in no orbital, as between the atoms. Most metals' empty p shells aren't projected on, so their neighbours' counts and shares take in part of that weight.", "These states are calculated without spin–orbit coupling, which would split Br 4p, In 5p and Rb 4p.", "The remaining notes are on the crystal's structure and ground state.", "The gap of a halide in r²SCAN+rVV10 is typically 25 to 35% too narrow, by our tests."], "structure": {"cell": {"a": 8.073, "b": 4.672, "c": 8.165, "beta": 109.28}, "sites": [["Rb", "1a", 0, 0, 0], ["K", "1f", 0, 0.5, 0.5], ["K", "1g", 0.5, 0, 0.5], ["In", "1e", 0.5, 0.5, 0], ["Br", "2m", 0.2515, 0, 0.7423], ["Br", "2n", 0.258, 0.5, 0.2602]], "relaxed_in": "r²SCAN+rVV10", "starting_structure": "a calculated one from the Alexandria database"}, "values": {"filled_shells": {"Rb 4p": {"electrons_per_atom": 6.0, "centre_eV": -9.93, "lower_mark_eV": -10.0, "upper_mark_eV": -9.9}, "K 3p": {"electrons_per_atom": 6.0, "centre_eV": -12.68, "lower_mark_eV": -12.9, "upper_mark_eV": -12.6}, "In 5s": {"electrons_per_atom": 1.9, "centre_eV": -2.18, "lower_mark_eV": -3.8, "upper_mark_eV": 0.0}, "In 5p": {"electrons_per_atom": 0.8, "centre_eV": null, "lower_mark_eV": null, "upper_mark_eV": -1.9}, "Br 4p": {"electrons_per_atom": 5.7, "centre_eV": -1.81, "lower_mark_eV": -2.5, "upper_mark_eV": -1.3}}, "shares_within_0.3_eV_of_the_valence_band_top_percent": {"Br 4p": 54, "In 5s": 43, "the rest": 3}, "shares_within_0.3_eV_of_the_conduction_band_bottom_percent": {"In 5p": 64, "Br 4p": 6, "the rest": 30}, "shares_of_the_highest_filled_state_percent": {"Br 4p": 58, "In 5s": 39, "the rest": 3}, "shares_of_the_lowest_empty_state_percent": {"In 5p": 60, "Br 4p": 4, "the rest": 36}}, "ground_state": {"method": "r²SCAN+rVV10", "program": "our DFT code", "energy_above_hull_meV_per_atom": 29, "magnetic_order": "none"}, "notes_on_the_results": {"notes": ["Part of In 5p lies far down, among the s bands, which pull its lower mark down to −14.1 eV, and can pull its centre too, which comes out at −3.63 eV, so neither is given as a value.", "The highest energy at which Rb 4p holds most of the states is −9.86 eV, and the next band begins 5.95 eV above that. The highest energy at which K 3p holds most of the states is −12.51 eV, and the next band begins 2.50 eV above that."]}, "run_times": {"this_property": ["Our DFT code, r²SCAN+rVV10 single point with density of states (8 atoms, 96 k-points, 768-point k-mesh for the density of states): 22 s on 16 vCPUs (Intel Xeon)."]}}